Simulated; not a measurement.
{"formula": "C14H13NO4S", "space_group": "P2_1", "property": "Bader charges", "method": {"name": "r²SCAN+rVV10, with Bader's analysis of the density", "program": "our DFT code", "known_error": "In our tests on over 100 crystals, our DFT code's and VASP's mean charges of an element differed by 0.01 e in the median, and by about 0.3 e at most, in perchlorates, where our DFT code's match a calculation with all the electrons."}, "notes": ["Sites are numbered by element in the order of the structure's list, and are given only where an element's atoms differ by 0.05 e or more.", "A Bader charge is not an oxidation state: in a salt it's usually smaller, and in an alloy it also counts how the atoms share the space.", "Our own script averages the atoms' charges, and gives any maximum of the density on a bond between two like atoms of a non-metal or metalloid to those atoms.", "The remaining notes are on the crystal's structure and ground state.", "In a crystal of molecules, the gap in r²SCAN+rVV10 was typically 35 to 45% narrower than by G₀W₀ in our tests."], "structure": {"cell": {"a": 8.082, "b": 5.144, "c": 15.122, "beta": 100.46}, "sites": [["C", "2a", 0.0809, 0, 0.2679], ["C", "2a", 0.1406, 0.2547, 0.9785], ["C", "2a", 0.1647, 0.3382, 0.4499], ["C", "2a", 0.1644, 0.3372, 0.5417], ["C", "2a", 0.1739, 0.0429, 0.9274], ["C", "2a", 0.2411, 0.1425, 0.3105], ["C", "2a", 0.2282, 0.2868, 0.0659], ["C", "2a", 0.2496, 0.1444, 0.4117], ["C", "2a", 0.2482, 0.1419, 0.5959], ["C", "2a", 0.2922, 0.8583, 0.9643], ["C", "2a", 0.3342, 0.9497, 0.4658], ["C", "2a", 0.3329, 0.9489, 0.5577], ["C", "2a", 0.3506, 0.1046, 0.1006], ["C", "2a", 0.3824, 0.888, 0.0509], ["H", "2a", 0.0471, 0.3971, 0.9501], ["H", "2a", 0.0985, 0.4896, 0.4077], ["H", "2a", 0.0993, 0.4912, 0.5704], ["H", "2a", 0.1076, 0.0232, 0.8587], ["H", "2a", 0.1593, 0.5605, 0.7564], ["H", "2a", 0.2055, 0.4542, 0.1056], ["H", "2a", 0.2322, 0.343, 0.2863], ["H", "2a", 0.2486, 0.1399, 0.6676], ["H", "2a", 0.315, 0.6904, 0.9252], ["H", "2a", 0.403, 0.7993, 0.4376], ["H", "2a", 0.3849, 0.8227, 0.2799], ["H", "2a", 0.3983, 0.7953, 0.599], ["H", "2a", 0.4777, 0.7485, 0.0795], ["O", "2a", 0.0521, 0.6518, 0.7353], ["O", "2a", 0.0789, 0.7751, 0.2435], ["O", "2a", 0.3716, 0.5076, 0.7914], ["O", "2a", 0.4817, 0.4296, 0.2249], ["N", "2a", 0.3881, 0.0203, 0.2851], ["S", "2a", 0.4755, 0.1543, 0.2076]], "relaxed_in": "r²SCAN+rVV10", "starting_structure": "a measured one from the Crystallography Open Database"}, "values": {"mean_charges_e": {"C": 0.1, "H": 0.15, "O": -1.31, "N": -1.4, "S": 3.18}, "charges_of_unlike_sites_e": {"C1": 1.69, "C2": -0.03, "C3": -0.04, "C4": -0.04, "C5": -0.04, "C6": 0.37, "C7": -0.03, "C8": -0.05, "C9": -0.04, "C10": -0.03, "C11": -0.04, "C12": -0.04, "C13": -0.23, "C14": -0.03, "H1": 0.07, "H2": 0.07, "H3": 0.06, "H4": 0.11, "H5": 0.66, "H6": 0.09, "H7": 0.11, "H8": 0.07, "H9": 0.08, "H10": 0.06, "H11": 0.47, "H12": 0.06, "H13": 0.11, "O1": -1.22, "O2": -1.24, "O3": -1.39, "O4": -1.38}, "mean_basin_volumes_Å3": {"C": 10.3, "H": 5.6, "O": 18.1, "N": 12.8, "S": 5.6}}, "ground_state": {"method": "r²SCAN+rVV10", "program": "our DFT code", "energy_above_hull_meV_per_atom": 218, "magnetic_order": "none"}, "notes_on_the_results": {"notes": ["The remaining notes are on the crystal's structure and ground state.", "Its volume ends 7% smaller than in the measured structure from which it began. The calculation leaves out thermal and zero-point expansion."]}, "run_times": {"this_property": ["Our DFT code, r²SCAN+rVV10 single point with Bader charges (66 atoms, 72 k-points): 69 s on 16 vCPUs (Intel Xeon)."]}}